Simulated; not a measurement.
{"formula": "RhSe2", "space_group": "Pa-3", "property": "relaxed structure and ground state", "method": {"name": "r²SCAN+rVV10", "program": "dft", "in_general": "The crystal is relaxed with density functional theory in a plane-wave PAW code, using r²SCAN+rVV10, with spin. That is r²SCAN, a meta-GGA functional, with the nonlocal rVV10 term for dispersion forces. DFT starts from a learned potential's guess (PET-MAD or PET-OMat) where that lies near the starting structure, and from the starting structure too where the guess goes far. A few collinear magnetic orders are tried wherever a moment survives, and the relaxation keeps the starting symmetry unless such an order lowers it. All this is at 0 K, for perfectly ordered crystals, without zero-point energy, spin–orbit coupling or a Hubbard U."}, "structure": {"cell": {"a": 6.025}, "sites": [["Rh", "4a", 0, 0, 0], ["Se", "8c", 0.3771, 0.3771, 0.3771]], "relaxed_in": "r²SCAN+rVV10", "starting_structure": "a calculated one from the Materials Project", "before_relaxation": {"space_group": "Pa-3", "cell": {"a": 6.05}, "sites": [["Rh", "4a", 0, 0, 0], ["Se", "8c", 0.3773, 0.3773, 0.3773]]}}, "values": {"volume_Å3_per_atom": 18.23, "density_g_per_cm3": 7.92, "formation_energy_eV_per_atom": -0.477, "cohesive_energy_eV_per_atom": 4.22, "band_gap_eV": 0.0, "magnetic_order": "none"}, "notes_on_the_results": {"notes": ["Relaxed RhSe₂: space group Pa-3, 12 atoms in the primitive cell, 18.23 Å³ per atom, 7.92 g/cm³", "Neighbours: Rh has 6 Se at 2.50 Å [RhSe₆ octahedron, angles 85 to 95°]. Se has 3 Rh at 2.50 Å and 1 Se at 2.57 Å.", "Formation energy: −0.477 eV per atom, from fcc Rh (space group Fm-3m) and trigonal Se (space group P3_121).", "Magnetism: no moments. No lower state came from starting with parallel or opposed spins.", "Band gap (r²SCAN+rVV10): none, so it is a metal. The density of states at the Fermi level, averaged over about 0.1 eV, is 0.76 per eV per atom."]}, "run_times": {"this_calculation": ["r²SCAN+rVV10 single point, 6 runs (12 atoms): from 4 s (128 k-points, light settings) to 9 s (128 k-points, spin-polarised, light settings) on 4 vCPUs (AMD EPYC), summing to 45 s.", "r²SCAN+rVV10 single point, 4 runs (spin-polarised, light settings): from 12 s (12 atoms, 128 k-points) to 24 s (24 atoms, 64 k-points) on 16 vCPUs, summing to 65 s.", "r²SCAN+rVV10 relaxation (12 atoms, 250 k-points, 5 steps): 6 s on 16 vCPUs (AMD EPYC).", "r²SCAN+rVV10 single point with band energies (12 atoms, 250 k-points, bands at 69 k-points): 8 s on 16 vCPUs (Intel Xeon).", "Together these used 24 vCPU-minutes."]}}